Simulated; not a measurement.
{"formula": "BaAg2GeS4", "space_group": "I-42m", "property": "point defect", "of": {"defect": "S vacancy"}, "method": {"name": "r²SCAN supercell at one k-point, searched from several starting structures in PBEsol, corrected for its size, and set against HSE06's band edges", "program": "VASP 6.6.1, with our DFT code for the band edges and the permittivity, and pydefect 0.10.1 for the correction", "known_error": "Seven anion vacancies' levels were 0.6 eV from measured ones on average; formation energies were 0.5 eV off for Schottky and Frenkel pairs, nearly all in halides, and a like calculation of neutral oxygen vacancies was 0.8 eV off."}, "notes": ["Charges from +2 to 0 were calculated, in a supercell of 48 atoms whose images lie 10.6 Å apart. There, at one mean-value k-point, away from Γ, VASP relaxed seven defect structures with PBEsol, and then, with r²SCAN, the best at each charge that the defect held. A relaxation stops, often at its first step in the second functional, once it is predicted to gain under 4 meV more in the first or 8 meV in the second, and that gain is counted. One that runs out of steps may have up to 50 meV left. The size correction (after Kumagai and Oba) uses a static permittivity of 10.1 to 10.9 by axis.", "The remaining notes are on the crystal's structure and ground state.", "r²SCAN puts Cu's and Ag's filled d levels too high, so such a compound's gap is typically 0.6 to 1.1 eV too narrow, and can close."], "caution": "Some of these results are doubtful; see the notes after them.", "structure": {"cell": {"a": 6.827, "c": 8.137}, "sites": [["Ag", "4d", 0, 0.5, 0.25], ["Ba", "2a", 0, 0, 0], ["Ge", "2b", 0, 0, 0.5], ["S", "8i", 0.189, 0.189, 0.3447]], "relaxed_in": "r²SCAN", "starting_structure": "a measured one from the Crystallography Open Database"}, "values": {"stable_charges": null, "transition_levels": null, "formation_energy_with_fermi_level_at_valence_band_top_eV": null, "formation_energy_with_fermi_level_in_mid_gap_eV": null}, "ground_state": {"method": "r²SCAN", "program": "our DFT code", "energy_above_hull_meV_per_atom": 0, "magnetic_order": "none"}, "notes_on_the_results": {"notes": ["The band edges are HSE06's, by our DFT code, 1.7 eV apart. Aligned by the mean electrostatic potential, HSE06's valence-band top lies 0.44 eV below r²SCAN's, and its conduction-band bottom 0.19 eV above r²SCAN's, whose gap is 1.03 eV with the supercell's settings. Unless it is said below, a deep level stays put while those edges move, so its depth changes by that edge's shift.", "The defect's levels aren't settled, since at a charge of +1 the whole cell rearranged. Started from the same rearrangement, the perfect supercell falls by 0.16 eV in PBEsol, so at the search's rough settings the crystal itself isn't stable.", "The study goes on without counting those runs of the defect, so none of the numbers below is settled. Started from the distortion around one of the defect's states, the perfect supercell falls by 0.16 eV in PBEsol, and each state's energy may hold a gain of that kind. The states that are counted give no level in the gap.", "At a charge of 0, its nearest Ge (at first 2.22 Å away) moves about 0.55 Å inwards, and its 2 nearest Ag (at first 2.60 Å away) move about 0.3 Å outwards.", "Formation energy, not settled: 1.17 eV with the Fermi level in mid-gap (1.17 eV at the valence-band top and 1.17 eV at the conduction-band bottom), under the conditions of growth that favour the defect most, with a chemical potential, counted from the element at 0 K, of −0.72 eV for S, in equilibrium with elemental Ag, elemental Ge and solid Ba₂GeS₄ (structure by analogy). Under the conditions that favour it least, it costs 0.72 eV more.", "At a charge of +1 at least one starting structure didn't settle, or rearranged the whole cell, and is left out. No run was made at a negative charge, since the search stops where PBEsol shows no level of the defect's own for more electrons, so such a state isn't ruled out."]}, "run_times": {"this_property": ["Our DFT code, r²SCAN single point (8 atoms, 75 k-points): 9 s on 4 vCPUs (AMD EPYC).", "Our DFT code, HSE06 single point with band energies (8 atoms, 5×5×5 k-mesh, bands at 3 k-points): 56 s on 16 vCPUs (AMD EPYC).", "Our DFT code, r²SCAN single point with band energies (8 atoms, 5×5×5 k-mesh, bands at 4 k-points): 8 s on 4 vCPUs (AMD EPYC).", "Our DFT code, r²SCAN DFPT Γ-point phonons, permittivity and Born charges with their ground state (8 atoms, 5×5×5 k-mesh, further k-points of its own for the field's response): 37 s on 16 vCPUs (AMD EPYC).", "pydefect, finite-size charge corrections, 6 runs: 2 s each on 4 vCPUs (AMD EPYC), summing to 12 s.", "Its runs, timed or not, include those on the perfect crystal, and any on an element, but not those behind its hull of competing phases."]}}